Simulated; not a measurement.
{"formula": "CeSb", "space_group": "P4/mmm", "property": "Bader charges", "method": {"name": "r²SCAN+rVV10, with Bader's analysis of the density", "program": "our DFT code", "known_error": "In our tests on over 100 crystals, our DFT code's and VASP's mean charges of an element differed by 0.01 e in the median, and by about 0.3 e at most, in perchlorates, where our DFT code's match a calculation with all the electrons."}, "notes": ["A Bader charge is not an oxidation state: in a salt it's usually smaller, and in an alloy it also counts how the atoms share the space.", "Our own script averages the atoms' charges, and gives any maximum of the density on a bond between two like atoms of a non-metal or metalloid to those atoms.", "Electrons between the atoms, as in an electride, count as an atom's unless the density has a maximum there.", "The values leave out spin–orbit coupling.", "The remaining notes are on the crystal's structure and ground state.", "A real form can lie above another if it is made at high pressure or temperature. DFT can also misrank two forms, as r²SCAN puts rutile above anatase, and hcp Co above bcc.", "r²SCAN leaves the 4f electron of trivalent Ce at the Fermi level, which can make an insulator a metal. A partly filled 4f shell has several states in r²SCAN, and a calculation can end in one that is up to 0.1 eV per atom above the lowest.", "r²SCAN+rVV10 can give a metal moments that are too large, or that the real one lacks, and can choose the wrong order."], "caution": "The crystal's structure or ground state is in some doubt; see the notes after the results.", "values": {"mean_charges_e": {"Ce": 1.29, "Sb": -1.29}, "mean_basin_volumes_Å3": {"Ce": 23.2, "Sb": 34.8}}, "structure": {"cell": {"a": 4.082, "c": 3.475}, "sites": [["Ce", "1a", 0, 0, 0], ["Sb", "1d", 0.5, 0.5, 0.5]], "relaxed_in": "r²SCAN+rVV10", "starting_structure": "a calculated one from the Materials Project"}, "ground_state": {"method": "r²SCAN+rVV10", "program": "our DFT code", "energy_above_hull_meV_per_atom": 245, "magnetic_order": "antiferromagnetic", "kind_of_order_is_decided_in_this_method": false}, "notes_on_the_results": {"notes": ["The remaining notes are on the crystal's structure and ground state.", "The crystal lies 245 meV per atom above another structure of this formula, one from the Materials Project in space group Fm-3m.", "The magnetic order is undecided, since the lowest states are too close to rank with confidence.", "In its magnetic order, a distortion strains the crystal by up to 0.4%, which is averaged out in the structure that is given.", "The search for the ground state has two passes, and its times and messages cover both. That descent is used where it ends clearly lower. The competing phases had no such descent, so a magnetic one may have a lower state too, which would raise the crystal against it.", "The filling of the orbitals can lower the symmetry, and so split sites and k-points that would be equivalent. The space group, polarity and names of k-points here are those of the structure with any slight distortion averaged out. To within 0.01 Å, the relaxed atoms themselves have the space group P2/m."]}, "run_times": {"this_property": ["Our DFT code, r²SCAN+rVV10 single point with Bader charges (4 atoms, 1,824 k-points, spin-polarised): 8.7 min on 4 vCPUs (Intel Xeon)."]}}